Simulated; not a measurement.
{"series": "Crystals in I4/mmm with 1 Ag and 2 X in the primitive cell: Hall coefficients", "what_changes": "the element X, and at times its site or the structure's type", "about": "These values are gathered from the members' own records, and the series may have further members that aren't given here. A pair of members is compared in the methods that have both. The methods disagree on it if two put it in opposite orders, each by more than any stated margin, and it's otherwise too close to tell if one is within that margin. Signs are counted likewise. A percentage is null where the mean size is within the margin. Agreement between methods doesn't show that they're right.", "quantities": [{"quantity": "the mean weak-field Hall coefficient at 295 K, for equal mean free paths, in 1e-10 m³/C", "methods_and_checks": ["Plane-wave PAW DFT, on perfect crystals at zero pressure, some of which may really be disordered, or stable only at another pressure or temperature. The main method is r²SCAN. Every method takes the main one's 0 K lattice. The transport is semiclassical, and the scattering isn't calculated: all states are assumed to have equal paths. The mean is a third of the Hall tensor's trace, and is negative for electrons. Our Hall coefficients missed their lab check, which was fixed beforehand for equal paths. In 15 nonmagnetic compounds at room temperature, two of them silicides and none an aluminide, the main method's differed from the measured ones by a median 59%, with one sign wrong, and 5 of 14 elements' signs were wrong too. For equal times the compounds' differed by 57%, with no sign wrong. With the phonons' own scattering they differed by 39%, with no sign wrong, in the 14 that gave a value. Most of the measurements are of films or were read off figures, and three doubtful ones were left out. Other studies of three of our worst misses, which we looked for only afterwards, differ from those used by up to tenfold and lie nearer to ours, so these figures may overstate our errors up to twofold."], "members": [{"member": "Ti2Ag (I4/mmm)", "r²SCAN": 1.25, "PBEsol": 1.03, "LAK": 1.21, "HSE06": 1.45, "r²SCAN with spin–orbit coupling": 1.27}, {"member": "Zr2Ag (I4/mmm)", "note": "The mean Hall coefficient's sign depends on the scattering: r²SCAN's for equal paths is the opposite of that for equal times and the phonons' own scattering in r²SCAN, PBEsol and RPBE, and so may be wrong. In r²SCAN its bands' parts of the mean Hall coefficient for equal paths nearly cancel, so unequal scattering could change even its sign.", "r²SCAN": -0.529, "PBEsol": -1.5, "LAK": 0.778, "HSE06": 3.29, "r²SCAN with spin–orbit coupling": -0.457}, {"member": "Hf2Ag (I4/mmm)", "r²SCAN": 4.64, "PBEsol": 3.59, "LAK": 4.9, "HSE06": 4.82, "r²SCAN with spin–orbit coupling": 5.04}], "agreement": {"margin": 0.05, "all methods": {"on_each_member's_sign": {"agree": 2, "disagree": 1}, "on_each_pair's_order": {"agree": 2, "disagree": 1}}, "PBEsol against r²SCAN": {"on_each_member's_sign": {"agree": 3, "disagree": 0}, "on_each_pair's_order": {"agree": 3, "disagree": 0}, "mean_difference": -0.747, "mean_absolute_difference_as_percent_of_the_mean_size": 34.9, "mean_absolute_difference_in_changes_between_members_as_percent_of_their_mean_size": 16.1}, "LAK against r²SCAN": {"on_each_member's_sign": {"agree": 2, "disagree": 1}, "on_each_pair's_order": {"agree": 3, "disagree": 0}, "mean_difference": 0.509, "mean_absolute_difference_as_percent_of_the_mean_size": 25.0, "mean_absolute_difference_in_changes_between_members_as_percent_of_their_mean_size": 26.1}, "HSE06 against r²SCAN": {"on_each_member's_sign": {"agree": 2, "disagree": 1}, "on_each_pair's_order": {"agree": 2, "disagree": 1}, "mean_difference": 1.4, "mean_absolute_difference_as_percent_of_the_mean_size": 65.4, "mean_absolute_difference_in_changes_between_members_as_percent_of_their_mean_size": 70.4}, "r²SCAN with spin–orbit coupling against r²SCAN": {"on_each_member's_sign": {"agree": 3, "disagree": 0}, "on_each_pair's_order": {"agree": 3, "disagree": 0}, "mean_difference": 0.164, "mean_absolute_difference_as_percent_of_the_mean_size": 7.7, "mean_absolute_difference_in_changes_between_members_as_percent_of_their_mean_size": 7.4}}}, {"quantity": "the mean weak-field Hall coefficient at 295 K, for equal relaxation times, in 1e-10 m³/C", "methods_and_checks": ["Plane-wave PAW DFT, on perfect crystals at zero pressure, some of which may really be disordered, or stable only at another pressure or temperature. The main method is r²SCAN. Every method takes the main one's 0 K lattice. The transport is semiclassical, and the scattering isn't calculated: all states are assumed to have equal times. The mean is a third of the Hall tensor's trace, and is negative for electrons. Our Hall coefficients missed their lab check, which was fixed beforehand for equal paths. In 15 nonmagnetic compounds at room temperature, two of them silicides and none an aluminide, the main method's differed from the measured ones by a median 59%, with one sign wrong, and 5 of 14 elements' signs were wrong too. For equal times the compounds' differed by 57%, with no sign wrong. With the phonons' own scattering they differed by 39%, with no sign wrong, in the 14 that gave a value. Most of the measurements are of films or were read off figures, and three doubtful ones were left out. Other studies of three of our worst misses, which we looked for only afterwards, differ from those used by up to tenfold and lie nearer to ours, so these figures may overstate our errors up to twofold."], "members": [{"member": "Ti2Ag (I4/mmm)", "r²SCAN": 2.39, "PBEsol": 2.2, "LAK": 2.29, "HSE06": 2.27, "r²SCAN with spin–orbit coupling": 2.4}, {"member": "Zr2Ag (I4/mmm)", "note": "The mean Hall coefficient's sign depends on the scattering: r²SCAN's for equal paths is the opposite of that for equal times and the phonons' own scattering in r²SCAN, PBEsol and RPBE, and so may be wrong. In r²SCAN its bands' parts of the mean Hall coefficient for equal paths nearly cancel, so unequal scattering could change even its sign.", "r²SCAN": 3.71, "PBEsol": 2.87, "LAK": 4.41, "HSE06": 5.32, "r²SCAN with spin–orbit coupling": 3.76}, {"member": "Hf2Ag (I4/mmm)", "r²SCAN": 5.92, "PBEsol": 5.86, "LAK": 5.9, "HSE06": 5.77, "r²SCAN with spin–orbit coupling": 5.25}], "agreement": {"margin": 0.05, "all methods": {"on_each_member's_sign": {"agree": 3, "disagree": 0}, "on_each_pair's_order": {"agree": 3, "disagree": 0}}, "PBEsol against r²SCAN": {"on_each_member's_sign": {"agree": 3, "disagree": 0}, "on_each_pair's_order": {"agree": 3, "disagree": 0}, "mean_difference": -0.363, "mean_absolute_difference_as_percent_of_the_mean_size": 9.1, "mean_absolute_difference_in_changes_between_members_as_percent_of_their_mean_size": 22.1}, "LAK against r²SCAN": {"on_each_member's_sign": {"agree": 3, "disagree": 0}, "on_each_pair's_order": {"agree": 3, "disagree": 0}, "mean_difference": 0.193, "mean_absolute_difference_as_percent_of_the_mean_size": 6.8, "mean_absolute_difference_in_changes_between_members_as_percent_of_their_mean_size": 22.7}, "HSE06 against r²SCAN": {"on_each_member's_sign": {"agree": 3, "disagree": 0}, "on_each_pair's_order": {"agree": 3, "disagree": 0}, "mean_difference": 0.447, "mean_absolute_difference_as_percent_of_the_mean_size": 15.6, "mean_absolute_difference_in_changes_between_members_as_percent_of_their_mean_size": 49.9}, "r²SCAN with spin–orbit coupling against r²SCAN": {"on_each_member's_sign": {"agree": 3, "disagree": 0}, "on_each_pair's_order": {"agree": 3, "disagree": 0}, "mean_difference": -0.203, "mean_absolute_difference_as_percent_of_the_mean_size": 6.1, "mean_absolute_difference_in_changes_between_members_as_percent_of_their_mean_size": 20.4}}}, {"quantity": "the mean weak-field Hall coefficient at 295 K, for the phonons' own scattering, in 1e-10 m³/C", "methods_and_checks": ["Plane-wave PAW DFT, on perfect crystals at zero pressure, some of which may really be disordered, or stable only at another pressure or temperature. The main method is r²SCAN. The linearised Boltzmann equation was solved at 295 K, at each functional's own 0 K lattice and without spin–orbit coupling, with harmonic phonons and their couplings from density-functional perturbation theory. It leaves out thermal expansion, anharmonicity, defects and all other scattering. The mean is a third of the Hall tensor's trace, and is negative for electrons. Our Hall coefficients missed their lab check, which was fixed beforehand for equal paths. In 15 nonmagnetic compounds at room temperature, two of them silicides and none an aluminide, the main method's differed from the measured ones by a median 59%, with one sign wrong, and 5 of 14 elements' signs were wrong too. For equal times the compounds' differed by 57%, with no sign wrong. With the phonons' own scattering they differed by 39%, with no sign wrong, in the 14 that gave a value. Most of the measurements are of films or were read off figures, and three doubtful ones were left out. Other studies of three of our worst misses, which we looked for only afterwards, differ from those used by up to tenfold and lie nearer to ours, so these figures may overstate our errors up to twofold."], "members": [{"member": "Ti2Ag (I4/mmm)", "r²SCAN": 2.57, "PBEsol": 1.85, "RPBE": 1.97}, {"member": "Zr2Ag (I4/mmm)", "r²SCAN": 4.07, "PBEsol": 2.39, "RPBE": 3.45}, {"member": "Hf2Ag (I4/mmm)", "r²SCAN": 7.61, "PBEsol": 6.87, "RPBE": 7.47}], "agreement": {"margin": 0.05, "all methods": {"on_each_member's_sign": {"agree": 3, "disagree": 0}, "on_each_pair's_order": {"agree": 3, "disagree": 0}}, "PBEsol against r²SCAN": {"on_each_member's_sign": {"agree": 3, "disagree": 0}, "on_each_pair's_order": {"agree": 3, "disagree": 0}, "mean_difference": -1.05, "mean_absolute_difference_as_percent_of_the_mean_size": 22.0, "mean_absolute_difference_in_changes_between_members_as_percent_of_their_mean_size": 19.0}, "RPBE against r²SCAN": {"on_each_member's_sign": {"agree": 3, "disagree": 0}, "on_each_pair's_order": {"agree": 3, "disagree": 0}, "mean_difference": -0.453, "mean_absolute_difference_as_percent_of_the_mean_size": 9.5, "mean_absolute_difference_in_changes_between_members_as_percent_of_their_mean_size": 9.5}}}, {"quantity": "the transverse magnetoresistance at 295 K, in 10 T and for a path of 10 nm, in %", "methods_and_checks": ["Plane-wave PAW DFT, on perfect crystals at zero pressure, some of which may really be disordered, or stable only at another pressure or temperature. The main method is r²SCAN. Every method takes the main one's 0 K lattice. The transport is semiclassical, and the scattering isn't calculated: all states are assumed to have equal paths. It's a mean over three axes at right angles, and has no lab check."], "members": [{"member": "Ti2Ag (I4/mmm)", "r²SCAN": 0.3, "PBEsol": 0.35, "LAK": 0.27, "HSE06": 0.24, "r²SCAN with spin–orbit coupling": 0.29}, {"member": "Zr2Ag (I4/mmm)", "r²SCAN": 0.86, "PBEsol": 0.89, "LAK": 0.84, "HSE06": 0.72, "r²SCAN with spin–orbit coupling": 0.86}, {"member": "Hf2Ag (I4/mmm)", "r²SCAN": 0.48, "PBEsol": 0.58, "LAK": 0.41, "HSE06": 0.41, "r²SCAN with spin–orbit coupling": 0.53}], "agreement": {"margin": 0.01, "all methods": {"on_each_member's_sign": {"agree": 3, "disagree": 0}, "on_each_pair's_order": {"agree": 3, "disagree": 0}}, "PBEsol against r²SCAN": {"on_each_member's_sign": {"agree": 3, "disagree": 0}, "on_each_pair's_order": {"agree": 3, "disagree": 0}, "mean_difference": 0.06, "mean_absolute_difference_as_percent_of_the_mean_size": 11.0, "mean_absolute_difference_in_changes_between_members_as_percent_of_their_mean_size": 12.5}, "LAK against r²SCAN": {"on_each_member's_sign": {"agree": 3, "disagree": 0}, "on_each_pair's_order": {"agree": 3, "disagree": 0}, "mean_difference": -0.04, "mean_absolute_difference_as_percent_of_the_mean_size": 7.3, "mean_absolute_difference_in_changes_between_members_as_percent_of_their_mean_size": 8.9}, "HSE06 against r²SCAN": {"on_each_member's_sign": {"agree": 3, "disagree": 0}, "on_each_pair's_order": {"agree": 3, "disagree": 0}, "mean_difference": -0.09, "mean_absolute_difference_as_percent_of_the_mean_size": 16.5, "mean_absolute_difference_in_changes_between_members_as_percent_of_their_mean_size": 14.3}, "r²SCAN with spin–orbit coupling against r²SCAN": {"on_each_member's_sign": {"agree": 3, "disagree": 0}, "on_each_pair's_order": {"agree": 3, "disagree": 0}, "mean_difference": 0.0133, "mean_absolute_difference_as_percent_of_the_mean_size": 3.7, "mean_absolute_difference_in_changes_between_members_as_percent_of_their_mean_size": 10.7}}}]}